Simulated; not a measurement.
{"material": "HfO2 with Mg on 3.12% of the cation sites and compensating vacancies on 1.56% of the O sites, as a (111) film at -1% biaxial strain", "series": ["Fluorite oxides with 1 Mg on cation sites and 1 anion vacancy, in a cell of 32 formula units, as a (111) film at -1% strain: the host changes", "HfO2 with 1 X on cation sites and 1 anion vacancy, in a cell of 32 formula units, as a (111) film at -1% strain: the element X changes", "HfO2 with 1 Mg on cation sites and 1 anion vacancy, in a cell of 32 formula units, as a (111) film: the strain changes"], "method": "Plane-wave PAW DFT in our DFT code, with static nuclei, in a neutral periodic cell of 32 formula units, Hf31MgO63. Structures were searched with the learned potential PET-MAD, which also proposed the steps, and relaxed on r²SCAN+rVV10's forces at the k-point (¼, ¼, ¼). Values in r²SCAN, PBEsol and LDA are each relaxed again in that functional, on its own lattice, and HSE06's are single points on the r²SCAN+rVV10 structures. Energies, gaps and charges are taken on four k-points that include Γ, after a search for lower electronic states, which also tries spin in the main method, and in the others if the gap is narrow. A gap is between the last filled and the first empty level there, a defect's included. The smooth cutoff is centred at 570 eV, or 510 eV in HSE06. The film is a bulk cell with no surfaces, whose plane is held at this strain from the same composition's stress-free polar phase (positive is tensile). It can stretch and shear out of that plane. The polar phase's long axis is a, its polar and spacer layers alternate along b, and its polar axis is c. Space groups are those of the pure oxides. Each phase was tested for a plateau by relaxing its atoms further, towards 0.001 eV/Å, and then its cell if they moved, and any fall of over 0.5 meV per formula unit was kept. The cations are in one fixed quasi-random arrangement. Coordinations are Hoppe's effective ones, with their weighted bond lengths. PET-MAD tried each compensating vacancy or guest anion on each site in turn, separately in each stress-free phase. The search for the tetragonal phase leans against forms in which Hf and Zr lose their eighth bond, and of two searches for a sevenfold phase, one that keeps it whole is preferred to one that half collapses. Each rival phase is clamped to the same plane, in the lowest of the orientations that fit it best. The polar phase has the film's named orientation, and is listed again in its own lowest one, which is the fair match for its rivals. Lattices are in the first one's axes. The orientations that are tried follow the pure phase's shape and symmetry, so with dopants or vacancies an untried one can lie lower. The other methods keep the main one's orientations, which needn't be their lowest, as the functionals differ in how far they favour a denser one. A phase that wasn't found may last in an orientation that fits less well. Two cells' levels are lined up by the mean electrostatic potential at their O atoms. There is no vibrational, surface or interface energy.", "known_errors": ["The checks against measurements give mean differences, for r²SCAN+rVV10 unless another method is named. Our marks were set beforehand. A value's is in brackets, and changes between compositions or stresses have to be within 50% of their size, with 80% going the right way.", "The polar phase's lattice constants, against measured ones of HfO2 with Ce, Y or Zr and of ZrO2: 0.6% off on 16 values (mark 1%). This met our marks.", "The HSE06 gap, against a film of Hf0.5Zr0.5O2: 6% too high on 1 value (mark 10%). This met our marks.", "The tetragonal phase's energy over the monoclinic's at 0 K, against the heats of that change in hot HfO2 and ZrO2: 28% too high on 2 values (mark 30%); the change is 98% off. This missed our marks.", "Whether the dopants with which one lab found a high remanent polarisation (Y, La, Sr, Ba, Nd, Sm and Er) favour polar over monoclinic HfO2, at 6.25%, more than those with a low one (Al, Ga, In, Mg, Co and Ni): 42 of 42 pairs go the right way. This met our marks. The order within either group wasn't tested.", "Which way HfO2's phases move with more Y, Sr, Ba, Mg or Ce, against experiment: 5 of 6 go the right way. This met our marks. The wrong one is Mg's.", "Other dopants weren't checked, nor the effects of vacancies or strain.", "VASP's r²SCAN+rVV10 differs by 6% on 23 energies (of 36 meV per formula unit on average).", "In undoped crystals, on 33 energies (of 47 meV per formula unit on average), the differences from the RPA are 6% for r²SCAN+rVV10, 33% for r²SCAN, 13% for PBEsol, 35% for LDA and 50% for HSE06.", "A doped cell's stress-free phases are searched twice, the second time harder. So a lower form may remain.", "Another quasi-random arrangement of the dopants changed 84 energies between phases by 24% on average, and 28 meV per formula unit at most."], "doubts": ["Some of these results are doubtful; see the notes after them."], "energy_over_the_polar_phase_meV_per_formula_unit": {"monoclinic (P2₁/c)": {"r²SCAN+rVV10": 30.7, "r²SCAN": 11.1, "PBEsol": 20.1, "LDA": 39.4, "HSE06": -4.0, "methods_agree_on_the_sign": "no"}, "antipolar orthorhombic (Pbca)": {"r²SCAN+rVV10": -19.5, "r²SCAN": -15.9, "PBEsol": -16.4, "LDA": -18.2, "HSE06": -14.8, "methods_agree_on_the_sign": "yes"}, "tetragonal (P4₂/nmc)": {"r²SCAN+rVV10": 50.0, "r²SCAN": 51.4, "PBEsol": 45.1, "LDA": 40.2, "HSE06": 42.1, "methods_agree_on_the_sign": "yes"}, "best-oriented polar": {"r²SCAN+rVV10": 0.0, "r²SCAN": 0.0, "PBEsol": 0.0, "LDA": 0.0, "HSE06": 0.0, "methods_agree_on_the_sign": "too close to tell"}}, "lowest_of_these": {"r²SCAN+rVV10": "antipolar", "r²SCAN": "antipolar", "PBEsol": "antipolar", "LDA": "antipolar", "HSE06": "antipolar"}, "changes": {"from": "HfO2 with Mg on 3.12% of the cation sites and compensating vacancies on 1.56% of the O sites, as a (111) film at 0% biaxial strain", "the monoclinic (P2₁/c) phase's energy over that of the polar phase in the film's named orientation, in meV per formula unit": {"r²SCAN+rVV10": -13.4, "r²SCAN": -12.6, "PBEsol": -14.1, "LDA": -16.2, "HSE06": -13.7, "methods_agree_on_the_sign": "yes", "note": "In the other case a cell that this rests on has partly collapsed towards another phase or variant, and a lower cell wasn't counted."}, "the antipolar orthorhombic (Pbca) phase's energy over that of the polar phase in the film's named orientation, in meV per formula unit": {"r²SCAN+rVV10": -4.4, "r²SCAN": -4.5, "PBEsol": -4.0, "LDA": -4.0, "HSE06": -4.3, "methods_agree_on_the_sign": "yes"}, "the tetragonal (P4₂/nmc) phase's energy over that of the polar phase in the film's named orientation, in meV per formula unit": {"r²SCAN+rVV10": -1.7, "r²SCAN": -0.5, "PBEsol": -1.1, "LDA": -2.2, "HSE06": -6.3, "methods_agree_on_the_sign": "too close to tell", "note": "In the other case the tetragonal cell has lost many of its eighth bonds."}, "the best-oriented polar phase's energy over that of the polar phase in the film's named orientation, in meV per formula unit": {"r²SCAN+rVV10": 0.0, "r²SCAN": 0.0, "PBEsol": 0.0, "LDA": 0.0, "HSE06": 0.0, "methods_agree_on_the_sign": "too close to tell"}, "the polar phase's gap, in eV": {"r²SCAN+rVV10": 0.01, "r²SCAN": 0.01, "PBEsol": 0.01, "LDA": 0.0, "HSE06": 0.01, "methods_agree_on_the_sign": "too close to tell"}, "the polar phase's last filled and first empty levels, in eV": {"HSE06": [0.01, 0.02]}}, "phases": {"polar orthorhombic (Pca2₁)": {"search": "PET-MAD relaxed 17 starts, of which 17 kept this phase, and r²SCAN+rVV10 refined 1.", "r²SCAN+rVV10": {"a_b_c_A": [5.201, 5.003, 5.036], "angles_deg": [89.2, 89.3, 89.2], "volume_per_cation_site_A3": 32.76, "by_element": {"Mg": {"coordination": 5.6, "bond_A": 2.094, "bader_charge_e": 1.77}, "Hf": {"coordination": 6.7, "bond_A": 2.122, "bader_charge_e": 2.73}, "O": {"coordination": 3.4, "bond_A": 2.12, "bader_charge_e": -1.37}}, "mean_anion_shifts_from_fluorite_A": {"tetragonal_along_a": 0.339, "polar_along_c": 0.28, "antipolar_along_c": 0.281}, "mean_stress_in_the_plane_GPa": -3.7, "rms_shift_from_the_pure_phase_A": 0.08}, "r²SCAN": {"a_b_c_A": [5.217, 5.016, 5.052], "angles_deg": [89.2, 89.3, 89.2]}, "PBEsol": {"a_b_c_A": [5.199, 5.004, 5.035], "angles_deg": [89.2, 89.3, 89.2]}, "LDA": {"a_b_c_A": [5.153, 4.964, 4.99], "angles_deg": [89.2, 89.3, 89.2]}, "gap_eV": {"r²SCAN+rVV10": 4.2, "r²SCAN": 4.29, "PBEsol": 3.78, "LDA": 3.73, "HSE06": 5.38}, "lowest_sites_found": [{"what": "anion vacancy", "bonded_sites": ["Hf", "Hf", "Mg"], "nearest_dopant_A": 2.0}]}, "monoclinic (P2₁/c)": {"search": "PET-MAD relaxed 18 starts, of which 18 kept this phase, and r²SCAN+rVV10 refined 2.", "r²SCAN+rVV10": {"a_b_c_A": [5.032, 5.148, 5.353], "angles_deg": [84.3, 87.7, 89.5], "volume_per_cation_site_A3": 34.46, "by_element": {"Mg": {"coordination": 5.3, "bond_A": 2.092, "bader_charge_e": 1.77}, "Hf": {"coordination": 6.3, "bond_A": 2.11, "bader_charge_e": 2.73}, "O": {"coordination": 3.3, "bond_A": 2.113, "bader_charge_e": -1.37}}, "mean_stress_in_the_plane_GPa": 0.1}, "r²SCAN": {"a_b_c_A": [5.045, 5.161, 5.373], "angles_deg": [84.3, 87.6, 89.5]}, "PBEsol": {"a_b_c_A": [5.035, 5.148, 5.354], "angles_deg": [84.3, 87.6, 89.5]}, "LDA": {"a_b_c_A": [4.992, 5.107, 5.301], "angles_deg": [84.3, 87.6, 89.4]}, "gap_eV": {"r²SCAN+rVV10": 4.44, "r²SCAN": 4.52, "PBEsol": 4.01, "LDA": 3.96, "HSE06": 5.62}, "last_filled_and_first_empty_levels'_shifts_from_the_polar_phase_eV": {"HSE06": [-0.03, 0.2]}, "lowest_sites_found": [{"what": "anion vacancy", "bonded_sites": ["Hf", "Hf", "Mg"], "nearest_dopant_A": 2.1}]}, "antipolar orthorhombic (Pbca)": {"search": "PET-MAD relaxed 22 starts, of which 22 kept this phase, and r²SCAN+rVV10 refined 3.", "r²SCAN+rVV10": {"a_b_c_A": [5.202, 4.982, 5.04], "angles_deg": [89.4, 89.2, 89.5], "volume_per_cation_site_A3": 32.64, "by_element": {"Mg": {"coordination": 5.9, "bond_A": 2.118, "bader_charge_e": 1.77}, "Hf": {"coordination": 6.8, "bond_A": 2.125, "bader_charge_e": 2.73}, "O": {"coordination": 3.4, "bond_A": 2.124, "bader_charge_e": -1.37}}, "mean_stress_in_the_plane_GPa": -2.7}, "r²SCAN": {"a_b_c_A": [5.215, 4.996, 5.054], "angles_deg": [89.4, 89.3, 89.5]}, "PBEsol": {"a_b_c_A": [5.201, 4.981, 5.038], "angles_deg": [89.4, 89.2, 89.4]}, "LDA": {"a_b_c_A": [5.157, 4.94, 4.994], "angles_deg": [89.4, 89.2, 89.4]}, "gap_eV": {"r²SCAN+rVV10": 4.32, "r²SCAN": 4.42, "PBEsol": 3.89, "LDA": 3.85, "HSE06": 5.5}, "last_filled_and_first_empty_levels'_shifts_from_the_polar_phase_eV": {"HSE06": [-0.09, 0.02]}, "lowest_sites_found": [{"what": "anion vacancy", "bonded_sites": ["Hf", "Hf", "Mg"], "nearest_dopant_A": 2.0}]}, "tetragonal (P4₂/nmc)": {"search": "PET-MAD relaxed 27 starts, of which 27 kept this phase, and r²SCAN+rVV10 refined 4.", "r²SCAN+rVV10": {"a_b_c_A": [5.129, 5.067, 5.069], "angles_deg": [88.1, 89.8, 89.3], "volume_per_cation_site_A3": 32.91, "by_element": {"Mg": {"coordination": 4.9, "bond_A": 2.056, "bader_charge_e": 1.77}, "Hf": {"coordination": 6.7, "bond_A": 2.131, "bader_charge_e": 2.73}, "O": {"coordination": 3.4, "bond_A": 2.131, "bader_charge_e": -1.37}}, "mean_stress_in_the_plane_GPa": -0.7, "rms_shift_from_the_pure_phase_A": 0.26, "share_of_Hf_and_Zr_with_eight_bonds_of_those_that_vacancies_allow": 0.44}, "r²SCAN": {"a_b_c_A": [5.148, 5.079, 5.079], "angles_deg": [88.2, 89.8, 89.3]}, "PBEsol": {"a_b_c_A": [5.123, 5.069, 5.069], "angles_deg": [88.1, 89.8, 89.4]}, "LDA": {"a_b_c_A": [5.072, 5.028, 5.029], "angles_deg": [88.0, 89.8, 89.4]}, "gap_eV": {"r²SCAN+rVV10": 4.86, "r²SCAN": 4.87, "PBEsol": 4.29, "LDA": 4.28, "HSE06": 6.04}, "last_filled_and_first_empty_levels'_shifts_from_the_polar_phase_eV": {"HSE06": [-0.07, 0.58]}, "lowest_sites_found": [{"what": "anion vacancy", "bonded_sites": ["Hf", "Hf", "Hf", "Mg"], "nearest_dopant_A": 2.1}]}, "non-polar orthorhombic (Pbcn)": {"search": "PET-MAD relaxed 2 starts, of which 0 kept this phase, and r²SCAN+rVV10 refined 1.", "not_found": "In r²SCAN+rVV10 it relaxed to a structure nearer to the monoclinic phase. It ended 0.18 Å rms from the pure monoclinic phase, with 0 atoms over 0.7 Å from its sites, and 32% of the way to the Pbcn phase. That end lies at +27.4 meV per formula unit from the polar phase."}, "best-oriented polar": {"search": "PET-MAD relaxed 22 starts, of which 22 kept this phase, and r²SCAN+rVV10 refined 2.", "r²SCAN+rVV10": {"a_b_c_A": [5.201, 5.003, 5.036], "angles_deg": [89.2, 89.3, 89.2], "volume_per_cation_site_A3": 32.76, "by_element": {"Mg": {"coordination": 5.6, "bond_A": 2.094, "bader_charge_e": 1.77}, "Hf": {"coordination": 6.7, "bond_A": 2.122, "bader_charge_e": 2.73}, "O": {"coordination": 3.4, "bond_A": 2.12, "bader_charge_e": -1.37}}, "mean_stress_in_the_plane_GPa": -3.7}, "r²SCAN": {"a_b_c_A": [5.217, 5.016, 5.052], "angles_deg": [89.2, 89.3, 89.2]}, "PBEsol": {"a_b_c_A": [5.199, 5.004, 5.035], "angles_deg": [89.2, 89.3, 89.2]}, "LDA": {"a_b_c_A": [5.153, 4.964, 4.99], "angles_deg": [89.2, 89.3, 89.2]}, "gap_eV": {"r²SCAN+rVV10": 4.2, "r²SCAN": 4.29, "PBEsol": 3.78, "LDA": 3.73, "HSE06": 5.39}, "last_filled_and_first_empty_levels'_shifts_from_the_polar_phase_eV": {"HSE06": [0.0, 0.0]}}}, "r²SCAN+rVV10_structure_of_the_polar_phase": {"cell_A": [[10.402, 0.076, 0.064], [0.061, 10.006, 0.064], [0.061, 0.076, 10.072]], "fractional_positions": {"Mg": "0.0293 0.0303 0.0148", "Hf": "0.0170 0.0076 0.4979; 0.9850 0.2400 0.2468; 0.9851 0.2387 0.7503; 0.0150 0.5119 0.0014; 0.0173 0.5039 0.4959; 0.9851 0.7448 0.2504; 0.9882 0.7331 0.7317; 0.2320 0.0108 0.2498; 0.2279 0.0093 0.7559; 0.2659 0.2409 0.9981; 0.2667 0.2385 0.5003; 0.2337 0.5107 0.2481; 0.2343 0.5075 0.7516; 0.2627 0.7476 0.9983; 0.2682 0.7419 0.4997; 0.5179 0.0097 0.9990; 0.5176 0.0087 0.4996; 0.4833 0.2404 0.2494; 0.4834 0.2385 0.7475; 0.5103 0.5044 0.0020; 0.5159 0.5070 0.5017; 0.4810 0.7419 0.2507; 0.4818 0.7423 0.7494; 0.7384 0.0125 0.2455; 0.7381 0.0111 0.7485; 0.7707 0.2379 0.9981; 0.7677 0.2397 0.4992; 0.7344 0.5055 0.2531; 0.7332 0.5074 0.7543; 0.7486 0.7355 0.0105; 0.7642 0.7401 0.5003", "O": "0.1361 0.1529 0.1288; 0.1185 0.1476 0.3768; 0.1310 0.1426 0.6245; 0.1253 0.1586 0.8737; 0.0644 0.4161 0.1828; 0.1859 0.4101 0.4298; 0.0671 0.4113 0.6810; 0.1857 0.4178 0.9360; 0.1294 0.6503 0.1226; 0.1188 0.6462 0.3740; 0.1330 0.6424 0.6205; 0.1111 0.6499 0.8719; 0.0665 0.9150 0.1947; 0.1871 0.9128 0.4348; 0.0636 0.9097 0.6815; 0.1663 0.9086 0.9299; 0.3845 0.1047 0.1240; 0.3688 0.1042 0.3747; 0.3822 0.1035 0.6253; 0.3694 0.1020 0.8749; 0.3178 0.3414 0.1805; 0.4363 0.3372 0.4342; 0.3160 0.3387 0.6815; 0.4351 0.3378 0.9288; 0.3801 0.6067 0.1258; 0.3676 0.6040 0.3755; 0.3828 0.6047 0.6263; 0.3629 0.6076 0.8759; 0.3166 0.8413 0.1795; 0.4360 0.8392 0.4319; 0.3136 0.8385 0.6832; 0.4338 0.8420 0.9312; 0.6324 0.1457 0.1228; 0.6201 0.1455 0.3731; 0.6319 0.1456 0.6230; 0.6195 0.1456 0.8738; 0.5655 0.4107 0.1844; 0.6848 0.4110 0.4336; 0.5675 0.4120 0.6857; 0.6861 0.4151 0.9360; 0.6260 0.6410 0.1299; 0.6167 0.6460 0.3776; 0.6330 0.6448 0.6285; 0.6107 0.6442 0.8793; 0.5720 0.9068 0.1767; 0.6863 0.9103 0.4275; 0.5682 0.9109 0.6814; 0.6949 0.9101 0.9298; 0.8834 0.1089 0.1239; 0.8694 0.1032 0.3736; 0.8830 0.1048 0.6228; 0.8700 0.1048 0.8722; 0.8163 0.3393 0.1807; 0.9344 0.3379 0.4300; 0.8145 0.3387 0.6811; 0.9317 0.3491 0.9257; 0.8777 0.6053 0.1249; 0.8666 0.6051 0.3750; 0.8823 0.5990 0.6244; 0.8672 0.6368 0.8771; 0.8216 0.8426 0.1693; 0.9356 0.8354 0.4359; 0.8191 0.8387 0.6827"}}, "notes_on_the_results": {"doubts": ["The cell that is listed as the monoclinic phase is strongly distorted, and lies 29% of the way to the tetragonal phase.", "The cell that is listed as tetragonal is so only on average. It has distorted with the cell's own period, and only 44% of the Hf and Zr that could have eight bonds keep them. An undistorted tetragonal phase would lie higher."]}, "run_times": ["one phase's search with PET-MAD, and its r²SCAN+rVV10 relaxations in our DFT code, 5 runs (95 atoms): 520 to 981 s each on 4 vCPUs (AMD EPYC).", "one phase's search with PET-MAD, and its r²SCAN+rVV10 relaxations in our DFT code, 5 runs (95 atoms): 533 to 1,106 s each on 8 vCPUs (AMD EPYC).", "tighter r²SCAN+rVV10 relaxations of the phases in our DFT code, 6 runs (95 atoms): 55 to 112 s each on 8 vCPUs (AMD EPYC, Intel Xeon).", "one phase's r²SCAN+rVV10 relaxations in our DFT code as a clamped film, with starts and steps from PET-MAD, 6 runs (95 atoms): 179 to 646 s each on 8 vCPUs (AMD EPYC, Intel Xeon).", "r²SCAN+rVV10 single points in our DFT code, with a search for lower electronic states and Bader charges (95 atoms): 2,857 s on 8 vCPUs (Intel Xeon).", "the phases, bands and saddle relaxed again in r²SCAN, in our DFT code, with steps from PET-MAD (95 atoms): 4,193 s on 8 vCPUs (Intel Xeon).", "tighter r²SCAN relaxations of the phases in our DFT code (95 atoms): 649 s on 8 vCPUs (Intel Xeon).", "r²SCAN single points in our DFT code, with a search for lower electronic states (95 atoms): 1,381 s on 8 vCPUs (Intel Xeon).", "the phases, bands and saddle relaxed again in PBEsol, in our DFT code, with steps from PET-MAD (95 atoms): 1,464 s on 8 vCPUs (AMD EPYC).", "tighter PBEsol relaxations of the phases in our DFT code (95 atoms): 262 s on 8 vCPUs (AMD EPYC).", "PBEsol single points in our DFT code, with a search for lower electronic states (95 atoms): 346 s on 8 vCPUs (Intel Xeon).", "the phases, bands and saddle relaxed again in LDA, in our DFT code, with steps from PET-MAD (95 atoms): 2,446 s on 8 vCPUs (AMD EPYC).", "tighter LDA relaxations of the phases in our DFT code (95 atoms): 330 s on 8 vCPUs (Intel Xeon).", "LDA single points in our DFT code, with a search for lower electronic states (95 atoms): 374 s on 8 vCPUs (Intel Xeon).", "HSE06 single points in our DFT code, with a search for lower electronic states, 2 runs (95 atoms): 72 to 77 s each on one H100.", "r²SCAN+rVV10 single points in our DFT code, with a search for lower electronic states (95 atoms): 182 s on 8 vCPUs (AMD EPYC)."]}